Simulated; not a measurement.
{"formula": "Ca3Ni2Zn3", "space_group": "Pnma", "property": "plasma frequency and Fermi velocity", "method": {"name": "r²SCAN", "program": "The DFT code and BoltzTraP2 26.3.1", "known_error": "In our tests on 28 metals, its plasma frequencies missed the measured ones by 13% in the median and were mostly too high, most of all in the magnets Fe and FeSn, at 1.7 and 2.6 times the measured."}, "notes": ["BoltzTraP2 interpolated the bands from 1035 irreducible k-points. The sums over the Fermi surface are at 300 K, without spin–orbit coupling. The plasma frequency is Drude's, unscreened. All electrons are taken to have one mean free path λ, which isn't calculated. Correlations that make electrons heavier are left out."], "structure": {"cell": {"a": 7.743, "b": 14.821, "c": 5.659}, "sites": [["Ca", "4c", 0.1839, 0.25, 0.1188], ["Ca", "8d", 0.0404, 0.1067, 0.6166], ["Ni", "8d", 0.1205, 0.6019, 0.8866], ["Zn", "4c", 0.3377, 0.25, 0.5823], ["Zn", "8d", 0.1699, 0.0377, 0.1111]], "relaxed_in": "r²SCAN", "starting_structure": "a calculated one from the Alexandria database"}, "values": {"plasma_frequency_eV": 2.21, "rms_fermi_velocity_1e5_m_per_s": 2.87, "resistivity_times_mean_free_path_1e-16_ohm_m2": 31.4, "lowest_plasma_frequency_eV": 1.88, "highest_plasma_frequency_eV": 2.48, "resistivity_times_mean_free_path_along_best_axis_1e-16_ohm_m2": 26.9, "resistivity_times_mean_free_path_along_worst_axis_1e-16_ohm_m2": 41.2}, "ground_state": {"method": "r²SCAN", "program": "dft", "energy_above_hull_meV_per_atom": 2, "magnetic_order": "none"}, "notes_on_the_results": {"notes": ["The plasma frequency is 2.48 eV along a, 2.24 along b and 1.88 along c, with a root mean square of 2.21. On their own k-mesh, these sums have 0.46 states per eV and atom at the Fermi level.", "The resistivity times λ is 26.9 × 10⁻¹⁶ Ω m² along a, 29.4 along b and 41.2 along c, with a harmonic mean of 31.4."]}, "run_times": {"this_property": ["r²SCAN single point with band energies, 10 runs (32 atoms, 105 k-points): from 45 s (bands at 32 k-points) to 3.7 min (bands at 320 k-points) on 16 vCPUs, summing to 24 min.", "BoltzTraP2, band interpolation and Boltzmann transport, 5 runs (32 atoms, 12 bands): from 3 s (32 irreducible k-points) to 8 s (1,035 irreducible k-points) on 4 vCPUs, summing to 23 s.", "Together these used 6.4 vCPU-hours."]}}